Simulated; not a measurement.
{"formula": "CsTlHgBr4", "space_group": "P2_1/m", "property": "refractive index and optical absorption", "method": {"name": "r²SCAN+rVV10 by independent particles, moved to HSE06's gap, without excitons, local fields, phonons or spin–orbit coupling", "program": "dft", "known_error": "In our tests on 54 crystals with direct gaps over 1.2 eV, it missed the refractive index measured below the gap by 3% on average, while Abbe numbers were about a quarter too high, and absorption near the edge was often only half the measured."}, "notes": ["If p, d or f levels of Tl and Hg form a band edge, spin–orbit coupling mixes them, which can shrink the spread between polarisations.", "The onsets share the error of HSE06's gap. In our tests on 150 semiconductors to which it gave 1 to 4 eV, HSE06 missed the measured gap by 0.3 eV on average, and was up to about 1 eV too narrow in ionic ones.", "In our tests on five halides of Tl or Pb, HSE06's gap with the coupling was 0.4 to 1.0 eV narrower than the measured one.", "The remaining notes are on the crystal's structure and ground state.", "Without spin–orbit coupling, the gap in r²SCAN+rVV10 of a halide of Tl or Pb is typically about 10% too narrow."], "caution": "Some of these results are doubtful; see the notes after them.", "values": {"refractive_index_at_long_wavelengths": 1.98, "electronic_permittivity": 3.91, "refractive_index_at_589_nm": 2.05, "refractive_index_at_589_nm_by_polarisation": {"perpendicular to the bc plane": 2.01, "along b": 2.02, "along c": 2.12}, "birefringence_at_long_wavelengths": 0.093, "birefringence_at_589_nm": 0.104, "abbe_number": 17, "onset_of_direct_absorption_at_1_per_μm_eV": 3.53, "onset_above_band_gap_eV": 0.15, "onset_of_direct_absorption_at_10_per_μm_eV": 3.79, "direct_absorption_at_589_nm_per_μm": 0, "efficiency_of_an_ideal_solar_cell_0.5_μm_thick_by_direct_absorption_percent": 1.1}, "structure": {"cell": {"a": 6.579, "b": 7.674, "c": 10.787, "beta": 114.41}, "sites": [["Cs", "2e", 0.2179, 0.25, 0.4227], ["Tl", "2e", 0.3362, 0.25, 0.9801], ["Hg", "2e", 0.7101, 0.25, 0.8015], ["Br", "2e", 0.8625, 0.25, 0.6174], ["Br", "2e", 0.9093, 0.25, 0.0663], ["Br", "4f", 0.4282, 0.5189, 0.744]], "relaxed_in": "r²SCAN+rVV10", "starting_structure": "a calculated one from the Alexandria database"}, "ground_state": {"method": "r²SCAN+rVV10", "program": "dft", "energy_above_hull_meV_per_atom": 23, "magnetic_order": "none"}, "notes_on_the_results": {"notes": ["Every transition is moved up by 0.75 eV, which makes the least direct gap 3.53 eV, as in HSE06. The band gap in HSE06 is 3.38 eV, and without phonons nothing is absorbed between the two.", "The transition across r²SCAN+rVV10's least direct gap, at Γ, is allowed: its Kane energy 2|p|²/m is 1.11 eV, as a mean over polarisations.", "Some polarisation reaches 1 per μm at 3.53 eV, and at 3.74 eV all of them do, a spread of 0.20 eV. The first polarisation lies along b and the last at 3° from c, 90° apart.", "Up to 11 eV, the mean ε₂, smoothed by 0.1 eV, has peaks of 2.4 at 4.5 eV and 5.6 at 6.1 eV.", "Spin–orbit coupling, which is left out, narrows the least direct gap by 0.08 eV, and may move the onsets by as much.", "The remaining notes are on the crystal's structure and ground state.", "The crystal's relaxation moved far from the starting structure."]}, "run_times": {"this_property": ["HSE06 single point with band energies (14 atoms, 24 k-points, bands at 5 k-points): 36 s on 32 vCPUs (Intel Xeon).", "r²SCAN+rVV10 single point with independent-particle optics (14 atoms, 36 k-points, 155 bands, k·p interpolation between the k-points): 3.2 min on 4 vCPUs (Intel Xeon).", "r²SCAN+rVV10 single point with independent-particle optics (14 atoms, 36 k-points, 1 k-point for the optics, 34 empty bands): 1.7 min on 4 vCPUs (Intel Xeon).", "Together these used 39 vCPU-minutes."]}}